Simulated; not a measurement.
{"formula": "HgCd2Se2S", "space_group": "Cmc2_1", "property": "effective masses", "method": {"name": "r²SCAN+rVV10 without spin–orbit coupling or phonons, as the bare bands' conductivity masses, averaged over each edge's carriers at 300 K", "program": "The DFT code and BoltzTraP2 26.3.1"}, "notes": ["A carrier's mass is the harmonic mean over directions.", "The distance to the next band is the least at one k-point, among the states within 0.1 eV of the edge.", "Spin–orbit coupling on its heavy atoms can change the masses markedly.", "The remaining notes are on the crystal's structure and ground state.", "Without spin–orbit coupling, a narrow gap in r²SCAN+rVV10 of a compound of Sb, Te, Hg or Tl can be too wide as well as too narrow."], "caution": "Some of these results are doubtful; see the notes after them.", "structure": {"cell": {"a": 12.792, "b": 7.381, "c": 6.971}, "sites": [["Hg", "4a", 0, 0.1589, 0], ["Cd", "8b", 0.162, 0.328, 0.4823], ["Se", "8b", 0.166, 0.3331, 0.8616], ["S", "4a", 0, 0.1644, 0.3664]], "relaxed_in": "r²SCAN+rVV10", "starting_structure": "a calculated one from the Alexandria database"}, "values": {"electron_mass_mₑ": 0.082, "electron_masses_by_direction_mₑ": {"along c": 0.077, "along b": 0.083, "along a": 0.087}, "electron_density_of_states_mass_mₑ": 0.076, "effective_density_of_conduction_states_at_300_K_per_cm3": 5.2e+17, "conduction_bottom_at": "Γ", "distance_to_the_next_conduction_band_eV": 1.52, "hole_mass_mₑ": 1.0, "hole_masses_by_direction_mₑ": {"along b": 0.86, "along a": 1.1, "along c": 1.3}, "hole_density_of_states_mass_mₑ": 1.3, "effective_density_of_valence_states_at_300_K_per_cm3": 3.7e+19, "valence_top_at": "Γ", "distance_to_the_next_valence_band_eV": 0.0}, "ground_state": {"method": "r²SCAN+rVV10", "program": "dft", "energy_above_hull_meV_per_atom": 29, "magnetic_order": "none"}, "notes_on_the_results": {"notes": ["The gap of these bands, 0.66 eV, is well under HSE06's with spin–orbit coupling, 1.11, so a light band's mass is probably too light."], "on_the_method": {"known_error": "These bands' gap is far from HSE06's, which our tests don't cover, and a light band's mass can then be off by a factor of two or more."}}, "run_times": {"this_property": ["r²SCAN+rVV10 single point with band energies, 6 runs (12 atoms, 72 k-points): from 14 s (bands at 39 k-points) to 37 s (bands at 320 k-points) on 16 vCPUs (AMD EPYC), summing to 2.5 min.", "BoltzTraP2, band interpolation and Boltzmann transport (12 atoms, 5 bands, 300 irreducible k-points): 16 s on 4 vCPUs (AMD EPYC).", "Together these used 42 vCPU-minutes."]}}